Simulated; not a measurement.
{"formula": "Hf2Co3Ni4", "space_group": "Fmmm", "property": "plasma frequency and Fermi velocity", "method": {"name": "r²SCAN", "program": "The DFT code and BoltzTraP2 26.3.1", "known_error": "In our tests on 28 metals, its plasma frequencies missed the measured ones by 13% in the median and were mostly too high, most of all in the magnets Fe and FeSn, at 1.7 and 2.6 times the measured."}, "notes": ["BoltzTraP2 interpolated the bands from 1141 irreducible k-points. The sums over the Fermi surface are at 300 K, without spin–orbit coupling. The plasma frequency is Drude's, unscreened. All electrons are taken to have one mean free path λ, which isn't calculated. Correlations that make electrons heavier are left out.", "These are the figures of the magnetic order that is given, and can change much with that order.", "The remaining notes are on the crystal's structure and ground state.", "r²SCAN puts the magnetic metals Cr, Fe and Co too low in energy beside many of their compounds, so one that has been made can seem unstable, most of all where that element is among its competing phases.", "r²SCAN can give a metal moments that are too large, or that the real one lacks, and can choose the wrong order."], "caution": "The crystal's structure or ground state is in some doubt; see the notes after the results.", "values": {"plasma_frequency_eV": 2.95, "rms_fermi_velocity_1e5_m_per_s": 2.41, "resistivity_times_mean_free_path_1e-16_ohm_m2": 14.9, "lowest_plasma_frequency_eV": 2.52, "highest_plasma_frequency_eV": 3.29, "resistivity_times_mean_free_path_along_best_axis_1e-16_ohm_m2": 12.0, "resistivity_times_mean_free_path_along_worst_axis_1e-16_ohm_m2": 19.8}, "structure": {"cell": {"a": 4.565, "b": 8.2, "c": 12.111}, "sites": [["Hf", "8i", 0, 0, 0.3642], ["Co", "4a", 0, 0, 0], ["Co", "8e", 0.25, 0.25, 0], ["Ni", "16m", 0, 0.1638, 0.1731]], "relaxed_in": "r²SCAN", "starting_structure": "a calculated one from the Alexandria database"}, "ground_state": {"method": "r²SCAN", "program": "dft", "energy_above_hull_meV_per_atom": 27, "magnetic_order": "antiferromagnetic", "kind_of_order_is_decided_in_this_method": false}, "notes_on_the_results": {"notes": ["The plasma frequency is 3.29 eV along a, 2.98 along b and 2.52 along c, with a root mean square of 2.95. On their own k-mesh, these sums have 0.72 states per eV and atom at the Fermi level.", "The resistivity times λ is 12.0 × 10⁻¹⁶ Ω m² along a, 14.9 along b and 19.8 along c, with a harmonic mean of 14.9.", "The remaining notes are on the crystal's structure and ground state.", "The magnetic order is undecided, since the lowest states are too close to rank with confidence."]}, "run_times": {"this_property": ["r²SCAN single point with band energies, 14 runs (18 atoms, 384 k-points, spin-polarised): from 38 s (bands at 160 k-points) to 3.0 min (bands at 205 k-points) on 16 vCPUs, summing to 20 min.", "BoltzTraP2, band interpolation and Boltzmann transport, 4 runs (18 atoms, 26 bands): from 5 s (75 irreducible k-points) to 12 s (1,141 irreducible k-points) on 4 vCPUs (Intel Xeon), summing to 31 s.", "Together these used 5.5 vCPU-hours."]}}